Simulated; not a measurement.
{"formula": "LiBa2ReO6", "space_group": "Fm-3m", "property": "orbital make-up of the electronic states", "method": {"name": "r²SCAN, with Löwdin's projections of the states", "program": "our DFT code", "known_error": "In our tests on 61 crystals, our DFT code and VASP agreed within 0.05 eV on a centre and 1 point on a share nine times in ten, but another choice of orbitals often changes a share by 10 to 60% of itself, and typically moves a centre by 0.1 eV, or by 0.3 for an early metal's d and 0.7 for a metal's p."}, "notes": ["Our DFT code projects the states on free atoms' orbitals, made orthogonal by Löwdin's method, and our own script averages over energy, so counts and shares are approximate.", "A shell's centre is the mean energy of the middle 80% of its filled states, over all its element's atoms, and its marks are the means around their 10% and 90% points. Its count includes its share of the bonds, so a formally empty shell has one too.", "What a shell has below the lowest energy that is counted, as in the 2s bands of N, O and F, is left out, so its count can be short.", "Energies are from the valence-band top, and states are counted down to −12 eV, or −17 for Ba 5p. A shell may have gaps between its marks, so its centre is a mean and needn't be a level. Weight in a distant band can pull a mark far out, and the centre too.", "The shares of the highest filled and the lowest empty state are means over any states that are degenerate with them. Those within 0.3 eV can differ, since a flatter band nearby can outweigh that state.", "The rest of the states lies in shells that aren't named, such as most elements' outer s, or in no orbital, as between the atoms. Most metals' empty p shells aren't projected on, so their neighbours' counts and shares take in part of that weight.", "The empty d shell of Ba is projected on for the shares, and not for the counts.", "The d shell of Ba is wide enough to take in part of the neighbours' states, so its weight in the filled states can be too high.", "These states are calculated without spin–orbit coupling, which would split Ba 5p and Re 5d.", "The remaining notes are on the crystal's structure and ground state.", "The gap in r²SCAN is typically 20 to 30% too narrow, by our tests."], "values": {"filled_shells": {"Ba 5p": {"electrons_per_atom": 5.9, "centre_eV": -10.29, "lower_mark_eV": -10.6, "upper_mark_eV": -9.0}, "Re 5d": {"electrons_per_atom": 3.8, "centre_eV": -4.59, "lower_mark_eV": -5.2, "upper_mark_eV": -4.2}, "O 2p": {"electrons_per_atom": 5.0, "centre_eV": -1.93, "lower_mark_eV": -4.7, "upper_mark_eV": -0.4}}, "shares_within_0.3_eV_of_the_valence_band_top_percent": {"O 2p": 97, "Ba 5d": 1, "the rest": 1}, "shares_within_0.3_eV_of_the_conduction_band_bottom_percent": {"Re 5d": 56, "O 2p": 28, "Ba 5d": 12, "the rest": 4}, "shares_of_the_highest_filled_state_percent": {"O 2p": 99, "the rest": 1}, "shares_of_the_lowest_empty_state_percent": {"Re 5d": 58, "O 2p": 24, "Ba 5d": 14, "the rest": 4}}, "structure": {"cell": {"a": 8.123}, "sites": [["Li", "4a", 0, 0, 0], ["Ba", "8c", 0.25, 0.25, 0.25], ["Re", "4b", 0.5, 0.5, 0.5], ["O", "24e", 0.2685, 0, 0]], "relaxed_in": "r²SCAN", "starting_structure": "a calculated one from the Materials Project"}, "ground_state": {"method": "r²SCAN", "program": "our DFT code", "energy_above_hull_meV_per_atom": 0, "magnetic_order": "none"}, "notes_on_the_results": {"notes": ["The highest energy at which Ba 5p holds most of the states is −9.97 eV, and the next band begins 4.60 eV above that."]}, "run_times": {"this_property": ["Our DFT code, r²SCAN single point with density of states, 2 runs (10 atoms, 6×6×6 k-mesh, 12×12×12 k-mesh for the density of states): 4 to 7 s each on 16 vCPUs (AMD EPYC).", "Of these, the runs added for the analysis of the shells (methods run: r²SCAN) used 64 vCPU-seconds.", "Of these, the runs added for the analysis of the band edges (methods run: r²SCAN) used 1.9 vCPU-minutes.", "A calculation may also rest on runs that weren't added for it."]}}